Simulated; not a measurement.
{"formula": "CaAu2GaSn", "space_group": "P4/nmm", "property": "optical response and colour of a metal", "method": {"name": "r²SCAN", "program": "dft", "known_error": "In our tests on 21 metals, its reflectance near 633 nm missed the measured one by 4 percentage points in the median, but by 19 to 28 in copper, TiN and AuAl₂, and in an earlier test by 38 in VN."}, "notes": ["The spectrum is that of independent particles, without local fields or spin–orbit coupling. The free electrons' damping isn't calculated, but taken as 0.1 eV. The transitions between bands are smeared by 0.1 eV, and their lifetimes, which would smooth peaks and dips, are left out.", "A reflectance is a flat surface's at normal incidence, and the colour is that of its mirror reflection in daylight. They and ε are means over polarisations. The film is free-standing and has that mean ε, and the sunlight is AM1.5G. The sphere is far smaller than the wavelength, and a value for a range is a mean over photon energy.", "r²SCAN puts the filled d bands of Au too high, so any transitions from them begin too low, in a true metal by some tenths of an eV.", "The lowest plasmon is taken as the first energy at which ε₁ rises through zero with an ε₂ under 2, or under 5 if that zero is sharp. The strongest peak of energy loss can lie far higher. Over 8 eV ε₁ often grazes zero, so the plasmon can be many eV wide, and another zero could have counted. Its energy hasn't been tested against measurement."], "values": {"unscreened_plasma_energy_of_free_electrons_eV": 5.62, "least_unscreened_plasma_energy_over_polarisations_eV": 3.79, "polarisation_of_plasmon_and_onset": "across c", "lowest_plasmon_eV": 12.25, "interband_onset_eV": null, "reflectance_percent": {"450 nm": 53, "550 nm": 61, "633 nm": 64, "650 nm": 65}, "permittivity_at_633_nm": {"ε1": -9.3, "ε2": 15}, "interband_ε2": {"0.5 eV": 48, "0.75 eV": 32, "1 eV": 39, "1.25 eV": 33, "1.5 eV": 22, "2 eV": 14, "3 eV": 11, "5 eV": 6.5}, "plasmonic_quality_−ε1/ε2_at_633_nm": 0.63, "colour_CIELAB": {"L*": 82, "a*": 1, "b*": 7, "C*": 7}, "sunlight_absorbed_by_an_opaque_piece_percent": 32, "daylight_through_a_10_nm_film_percent": 32, "width_of_hyperbolic_range_eV": 0.0, "absorption_of_a_small_sphere_in_water_um2_per_um3": {"400 to 700 nm": 21, "700 to 1350 nm": 4.1}, "mean_interband_ε2_from_800_to_2500_nm": 34}, "structure": {"origin_choice": 2, "cell": {"a": 4.503, "c": 10.949}, "sites": [["Ca", "2c", 0.25, 0.25, 0.231], ["Au", "2a", 0.75, 0.25, 0], ["Au", "2c", 0.25, 0.25, 0.658], ["Ga", "2c", 0.25, 0.25, 0.8833], ["Sn", "2b", 0.75, 0.25, 0.5]], "relaxed_in": "r²SCAN", "starting_structure": "a calculated one from the Open Quantum Materials Database"}, "ground_state": {"method": "r²SCAN", "program": "dft", "energy_above_hull_meV_per_atom": 24, "magnetic_order": "none"}, "notes_on_the_results": {"notes": ["The free electrons' plasma energy is 5.62 eV (6.3 across c and 3.8 along c). The plasmon is given for light polarised across c, where the crystal conducts best. With the transitions between bands, the lowest plasmon lies at 12.25 eV, where that polarisation's ε₁ rises through zero and ε₂, with the free electrons' part, is 0.96.", "For light polarised across c, the ε₂ of the transitions between bands is already over 1 at 0.3 eV, the lowest energy that is looked at, so no onset is given. A clear window, in which it stays under 1 just above the plasmon, is looked for only where the plasmon lies under 5 eV.", "The absorption of a small sphere of it in water has no strong, clear peak between 0.5 and 5 eV, but rises to 78 μm² per μm³ by 5 eV. The sphere's plasmon needs ε₁ near −3.5 and a small ε₂.", "From 2.45 eV to 2.70 eV, ε₁ is negative for one polarisation and positive for another, and that is the widest of several such stretches. But to count as hyperbolic it has to be larger in size than ε₂ in both, and no such range is 0.05 eV wide. Within that stretch it comes nearest at 2.56 eV, where ε is −6.0 + 9.8i across c and 1.6 + 12i along c."]}, "run_times": {"this_property": ["r²SCAN single point with independent-particle optics (10 atoms, 256 k-points, 128-point k-mesh for the optics, 151 bands, k·p interpolation between the k-points): 96 s on 4 vCPUs (AMD EPYC)."]}}